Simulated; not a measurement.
{"formula": "CsAu2SbSe4", "space_group": "I222", "property": "Mössbauer parameters", "of": {"nucleus": "121Sb"}, "method": {"name": "r²SCAN+rVV10", "program": "dft", "known_error": "In our tests its isomer shifts missed 16 measured ones by 0.5 mm/s on average, and its quadrupole couplings missed 83 measured ones of various elements, three of them Sb's, by 10% in the median."}, "notes": ["The parameters are for atoms at rest. Velocities are for the γ ray of 37.13 keV. The coupling is eQVzz, for the ground level's tabulated quadrupole moment Q of −543 mb (Stone, IAEA, INDC(NDS)-0833, 2021).", "The isomer shift is against InSb, from the density at the nucleus by a straight line that is fitted to the measured shifts of 16 sites. In our tests that line put InSb itself at +0.47 mm/s, and not at zero. How well it ranks similar crystals hasn't been tested.", "Spin–orbit coupling is left out, which can move the gradients at and beside Au and Sb. In our tests it moved some heavy elements' by next to nothing, and Bi's in Bi₂Se₃ by over half.", "The remaining notes are on the crystal's structure and ground state.", "Without spin–orbit coupling, a narrow gap in r²SCAN+rVV10 of a compound of Sb, Te, Hg or Tl can be too wide as well as too narrow."], "values": {"sites": {"Sb": {"isomer_shift_mm_per_s": 0.41, "quadrupole_coupling_mm_per_s": -0.88, "Vzz_1e21_V_per_m2": 2.0, "asymmetry": 0.31, "Vzz_axis": "along a"}}}, "structure": {"cell": {"a": 6.604, "b": 8.554, "c": 9.182}, "sites": [["Cs", "2a", 0, 0, 0], ["Au", "4j", 0, 0.5, 0.1666], ["Sb", "2c", 0, 0, 0.5], ["Se", "8k", 0.2103, 0.1746, 0.3383]], "relaxed_in": "r²SCAN+rVV10", "starting_structure": "a calculated one from the Alexandria database"}, "ground_state": {"method": "r²SCAN+rVV10", "program": "dft", "energy_above_hull_meV_per_atom": 60, "magnetic_order": "none"}, "notes_on_the_results": {"notes": ["By Löwdin's projections, Sb's valence shell holds 1.49 s and 2.60 p electrons, of which the p orbital along the axis of Vzz holds 0.87 electrons, and the two across it 0.87 each on average. These counts move charge from anions to cations, so they compare only between sites with like neighbours, and to about 0.03 electron. In our tests an imbalance of under 0.2 electron followed the gradient poorly. In a few test crystals an s electron was worth about −19 mm/s of shift, and a p electron +1."]}, "run_times": {"this_property": ["r²SCAN+rVV10 single point with electric field gradients (8 atoms, 144 k-points): 32 s on 4 vCPUs (Intel Xeon).", "r²SCAN+rVV10 single point (8 atoms, 144 k-points): 53 s on 4 vCPUs (Intel Xeon).", "Together these used 5.7 vCPU-minutes."]}}